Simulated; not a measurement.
{"formula": "Fe2NiRuP2", "space_group": "Pmc2_1", "property": "magnetic ground state among collinear orders", "method": {"name": "r²SCAN", "program": "dft", "known_error": "On metals of V to Ni other than oxides and halides in our tests, it told rightly whether a magnet has a net moment or is an antiferromagnet in 82 of 96, made strong magnets' net moments 14% too large on average, and gave moments to 13 of 22 that have no magnetic order. Its competing phases and elements may have used any of our builds. Put on one zero, their energies agreed within 0.13 meV per atom in nine of ten, but about one magnetic run in fifty ended in another state."}, "notes": ["The moments are spins alone, and a site's is that within a sphere whose radius is about 0.4 of its atom's shortest bond.", "A label such as Fe1 counts that element's sites, in the structure's order.", "Moments that are too large can reverse the polarisation's sign, as they do in iron.", "r²SCAN puts the magnetic metals Cr, Fe and Co too low in energy beside many of their compounds, so one that has been made can seem unstable, most of all where that element is among its competing phases.", "In our tests r²SCAN made most magnetic metals' net moments too large, a few by over half. A weak moment can be several times too large, and even a large one may not be real."], "caution": "Some of these results are doubtful; see the notes after them.", "values": {"magnetic_order": "ferromagnetic", "kind_of_order_is_decided_in_this_method": true, "net_moment_μB_per_formula_unit": 3.43, "magnetisation_T": 0.59, "site_moments_μB": {"Fe1": 2.41, "Fe2": 0.99, "Ni": 0.13, "Ru": 0.09, "P1": -0.04, "P2": -0.04}, "spin_polarisation_at_fermi_level_percent": -23, "list_of_orders": [{"order": "parallel spins", "energy_meV_per_magnetic_atom": 0}, {"order": "spins opposed in none of the Fe1–Fe2 pairs at 2.63 Å, none at 2.73 Å and all of the Fe2–Fe2 pairs at 5.10 Å", "energy_meV_per_magnetic_atom": 13.2}, {"order": "spins opposed in none of the Fe1–Fe2 pairs at 2.63 Å, all at 2.73 Å and all of the Fe2–Fe2 pairs at 5.10 Å", "energy_meV_per_magnetic_atom": 32}, {"order": "spins opposed in all of the Fe1–Fe2 pairs at 2.63 Å, none at 2.73 Å and none of the Fe2–Fe2 pairs at 5.10 Å", "energy_meV_per_magnetic_atom": 149}]}, "structure": {"cell": {"a": 3.569, "b": 6.604, "c": 5.783}, "sites": [["Fe", "2a", 0, 0.0739, 0], ["Fe", "2b", 0.5, 0.1815, 0.335], ["Ni", "2a", 0, 0.3194, 0.6068], ["Ru", "2b", 0.5, 0.408, 0.9427], ["P", "2a", 0, 0.3612, 0.2224], ["P", "2b", 0.5, 0.1254, 0.7081]], "relaxed_in": "r²SCAN", "starting_structure": "a calculated one from the Open Quantum Materials Database"}, "ground_state": {"method": "r²SCAN", "program": "dft", "energy_above_hull_meV_per_atom": 22}, "notes_on_the_results": {"notes": ["By their coarse meshes of k-points, the list's energies can be several meV off.", "The polarisation is averaged over about 0.1 eV, and is negative since it favours the minority spin.", "This is the lowest state found from 24 collinear starts. The list's distances and energies, per Fe, are from rougher runs with fewer k-points, on the structure relaxed from parallel spins. With the two compared states relaxed and with the full k-points, the best other state lies 13.5 meV per Fe higher. The list leaves out further states, from +37 up."]}}